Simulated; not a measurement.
{"formula": "SrCa2Ti2O7", "space_group": "I4/mmm", "property": "effective masses", "method": {"name": "r²SCAN without spin–orbit coupling or phonons, as the bare bands' conductivity masses, averaged over each edge's carriers at 300 K", "program": "The DFT code and BoltzTraP2 26.3.1", "known_error": "In our tests against HSE06 with spin–orbit coupling, r²SCAN's mean masses were 8% off for the electrons of 12 semiconductors and 13% off for the holes of nine, which were mostly too light."}, "notes": ["A carrier's mass is the harmonic mean over directions.", "The distance to the next band is the least at one k-point, among the states within 0.1 eV of the edge.", "Values are capped at 50 mₑ. A heavier mass is only rough, and the interpolation's noise can make it far too light.", "Coordinates of k are in the reciprocal axes of the conventional cell.", "The remaining notes are on the crystal's structure and ground state.", "The gap in r²SCAN is typically 20 to 30% too narrow, by our tests."], "values": {"electron_mass_mₑ": 0.66, "electron_masses_by_direction_mₑ": {"in the ab plane": 0.44, "along c": "over 50"}, "electron_density_of_states_mass_mₑ": 1.5, "effective_density_of_conduction_states_at_300_K_per_cm3": 4.6e+19, "conduction_bottom_at": "Γ", "distance_to_the_next_conduction_band_eV": 0.05, "hole_mass_mₑ": 1.6, "hole_masses_by_direction_mₑ": {"in the ab plane": 2.1, "along c": 1.0}, "hole_density_of_states_mass_mₑ": 2.7, "effective_density_of_valence_states_at_300_K_per_cm3": 1.1e+20, "valence_top_at": "zone-boundary point k = (0.5, 0.5, 0)", "distance_to_the_next_valence_band_eV": 0.03}, "structure": {"cell": {"a": 3.869, "c": 19.597}, "sites": [["Sr", "2a", 0, 0, 0], ["Ca", "4e", 0, 0, 0.1854], ["Ti", "4e", 0, 0, 0.3975], ["O", "2b", 0, 0, 0.5], ["O", "4e", 0, 0, 0.2998], ["O", "8g", 0, 0.5, 0.1013]], "relaxed_in": "r²SCAN", "starting_structure": "a calculated one, made by putting other elements into a structure from the Materials Project or the Crystallography Open Database and relaxing it with the learned potential PET-OMat"}, "ground_state": {"method": "r²SCAN", "program": "dft", "energy_above_hull_meV_per_atom": 21, "magnetic_order": "none"}, "notes_on_the_results": {"notes": ["Electrons, whose edge lies at Γ: 0.44 mₑ in the ab plane and 460 along c, with a harmonic mean of 0.66. Their density-of-states mass, with all bands and valleys, is 1.51 mₑ. At the edge's own wavevector, the next band lies 0.07 eV higher. Among the states within 0.1 eV of the edge, that vertical distance falls to about 0.05 eV."]}, "run_times": {"this_property": ["r²SCAN single point with band energies, 3 runs (12 atoms, 72 k-points): from 8 s (bands at 2 k-points) to 15 s (bands at 92 k-points) on 4 vCPUs (AMD EPYC), summing to 36 s.", "r²SCAN single point with band energies, 4 runs (12 atoms, 72 k-points): from 6 s (bands at 198 k-points) to 8 s (bands at 320 k-points) on 16 vCPUs (AMD EPYC), summing to 29 s.", "BoltzTraP2, band interpolation and Boltzmann transport (12 atoms, 6 bands, 558 irreducible k-points): 28 s on 4 vCPUs (Intel Xeon).", "Together these used 12 vCPU-minutes."]}}